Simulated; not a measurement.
{"material": "amorphous SiO₂/largely crystalline HfO₂ with an oxide layer of 50% Ba and 50% Mg, at 10.9×10¹⁴ cations/cm²", "family": "thinner and thicker dipole layers between amorphous silica and largely crystalline hafnia", "design": {"dopant": "Ba", "codopant": "Mg", "share": 50, "cations": 12}, "added_cations_1e14_per_cm2": {"Ba": 5.44, "Mg": 5.44}, "method": "Learned potentials made this structure. NEP89 quenched the two films, and PET-MAD relaxed them, and then, with every mass set to 25 u, melted the middle of the stack at 5000 K, held it at 3200 K for 4.5 ps, cooled it to 1400 K in 9 ps and then to 100 K, and relaxed it. r²SCAN at 500 eV (PAW, Γ point, dipole correction) then relaxed it for up to 12 steps, towards 0.12 eV/Å. Atoms tagged 0 stayed where the potentials put them, and those tagged 2 moved as one body. The undoped stacks' and crystalline oxides' values were calculated beforehand in the DFT code, with the same PAW files. A threshold shift is the vacuum step of a blank, which is the same stack with a layer of HfO₂, less this stack's. The blank's layer has as many cations as this one. What HSE06 adds to the blank is taken from a blank with eight. No cell was tested for whether bonds still join the silica to the hafnia.", "check_against_measurements": "At this dose the method failed its check. With La, Al and Y, mean shifts from the blank were 0.37 V off, where predicting no shift gives 0.29, though the three came out in the measured order. From the stack with no layer, which wasn't the check's zero, they were 0.20 V off. The measured values were interpolated or scaled from other doses, and the other elements and quantities are unchecked at this one. No measured shift was compared for Ba. Measured with Mg alone, in other stacks: −0.2 V (Ritzenthaler et al., ICICDT 2015) and −0.5 V (Sato et al., VLSI Symposium 2008), both at unknown doses.", "limits": "There is no silicon channel, gate metal or fixed charge, and the layer was put at the interface by hand. The potentials have no explicit long-range electrostatics. PET-MAD's energies favour large dipoles more than r²SCAN's do, so it probably exaggerates differences between layers. The slab's free faces can set its gap. The melt's height is fixed by an assumed volume for each oxide, which the added thickness mostly repeats.", "note": "This is one small glass. Its step scatters from glass to glass by 0.6 to 1.2 V, depending on the layer, so only the mean of many is a prediction. A state's shares are as the DFT code divides it among the atoms, and another division would give other shares.", "zero_of_the_shifts": "The blank only adds HfO₂ to HfO₂, which should shift nothing, yet its vacuum step lies 0.41 ± 0.05 V from that of the stack with no layer, for an unknown cause. So the zero of these shifts is unsure by about that much, and those from the blank were mostly more negative than the measured ones.", "threshold_shift_of_all_cells_V": {"mean": -1.386, "standard_error": 0.094, "cells": 127, "mean_from_the_stack_with_no_layer": -0.976}, "r2SCAN": {"vacuum_step_hafnia_less_silica_eV": 0.954, "slab_gap_eV": 3.532, "highest_filled_state_shares": {"Si": 0.01, "O": 0.94, "Hf": 0.02, "Mg": 0.02, "Ba": 0.01}, "lowest_empty_state_shares": {"Si": 0.21, "O": 0.69, "Hf": 0.0, "Mg": 0.0, "Ba": 0.1}, "threshold_shift_V": -3.204, "largest_force_left_eV_per_angstrom": 0.459, "dopants": {"Ba": {"effective_coordination_number": 5.11, "oxygen_bond_angstrom": 2.681, "share_of_its_oxygens_on_Si": 0.32, "share_of_its_oxygens_on_Hf": 0.71}, "Mg": {"effective_coordination_number": 4.45, "oxygen_bond_angstrom": 2.021, "share_of_its_oxygens_on_Si": 0.38, "share_of_its_oxygens_on_Hf": 0.75}}, "Si_O_Si_bridges": 42, "oxygens_on_one_Si": 12, "O_O_bonds": 0}, "structure_from_the_learned_potentials": {"cell_angstrom": [10.5, 10.5, 30.0], "elements": "Si O O O O Si Si O O O Si O Si O O Si Si O Si Si O O O O O O O Si O O Si O O O O O O O Si O Si Si O O Si O Si O O O O Si O O O O Si O O O Si O O Si O O Si O O Si Si Si O Hf Hf O O O O O O O O Hf O Hf O O O O O Hf O Hf O Hf O O O O O Hf Hf O O Hf Hf O O O O O Hf Hf O O O O Hf Hf O O O O Hf Hf O O O O Hf Hf O O Hf Hf O Hf Hf O O O Hf O Mg Ba O O Mg Mg O Mg Ba Ba O O Ba O Mg O O O O O Ba Ba Mg O", "tags": "000001011011011100101010101100101100001101100101011011011110000110100100221222121111112221212121122121112212111222111122122112111222222112212211111111111111111111111111", "positions_angstrom": [[2.89, 8.423, 5.89], [7.888, 6.806, 6.238], [8.286, 2.009, 7.217], [9.665, 8.575, 5.742], [4.387, 8.602, 5.315], [7.534, 4.764, 16.873], [6.776, 9.222, 8.772], [4.26, 4.289, 8.837], [1.046, 6.477, 12.158], [8.072, 8.752, 7.908], [0.663, 9.925, 12.446], [6.087, 8.683, 12.491], [1.938, 3.24, 6.957], [6.743, 10.199, 10.088], [8.974, 6.378, 13.116], [9.46, 5.478, 9.949], [1.843, 8.073, 8.431], [3.144, 2.26, 6.478], [10.038, 7.07, 12.181], [1.388, 6.0, 6.432], [5.224, 2.658, 10.673], [4.971, 0.527, 5.725], [2.186, 9.288, 12.347], [1.742, 9.541, 5.533], [0.366, 4.766, 10.0], [8.966, 5.626, 8.427], [9.509, 6.96, 10.615], [8.684, 3.286, 11.883], [0.643, 9.047, 7.89], [0.4, 2.81, 6.653], [10.5, 1.431, 10.333], [2.182, 4.626, 6.194], [4.292, 9.501, 10.806], [7.225, 6.351, 16.962], [7.006, 9.18, 5.48], [5.868, 2.868, 6.169], [1.496, 6.551, 7.964], [10.315, 5.756, 6.134], [3.09, 8.533, 11.24], [6.325, 7.763, 9.422], [8.16, 8.385, 6.314], [5.685, 2.36, 12.205], [7.17, 2.982, 12.387], [10.125, 0.452, 6.262], [8.85, 5.644, 6.803], [1.274, 2.377, 10.718], [0.329, 9.528, 6.352], [2.127, 8.243, 9.959], [4.987, 1.571, 8.229], [9.14, 2.053, 10.918], [3.574, 7.036, 11.688], [9.874, 1.693, 7.234], [0.289, 10.479, 10.961], [5.674, 0.725, 12.318], [2.157, 7.042, 5.455], [8.434, 4.558, 10.807], [5.774, 9.859, 11.429], [2.636, 4.594, 11.172], [10.143, 8.642, 12.701], [5.635, 9.435, 7.645], [4.702, 1.822, 6.636], [6.578, 3.609, 8.531], [3.113, 8.473, 7.507], [2.534, 5.839, 12.238], [9.641, 3.564, 13.091], [1.97, 3.516, 8.542], [1.667, 3.828, 10.101], [10.328, 1.296, 8.719], [8.047, 4.34, 6.339], [5.15, 3.016, 9.12], [7.188, 3.207, 7.061], [5.518, 9.542, 6.032], [3.508, 2.159, 22.858], [0.007, 0.689, 24.251], [7.139, 7.417, 20.518], [7.004, 2.159, 22.862], [5.253, 4.646, 24.627], [5.259, 7.088, 24.678], [1.814, 8.373, 20.964], [5.26, 9.896, 24.624], [10.296, 7.94, 18.672], [5.642, 8.44, 16.568], [8.769, 8.589, 21.084], [2.205, 6.9, 15.322], [4.764, 2.994, 13.331], [0.028, 4.103, 20.309], [0.005, 4.687, 22.67], [0.002, 7.41, 22.865], [0.013, 9.938, 22.666], [6.296, 2.36, 18.995], [1.76, 9.893, 24.621], [3.8, 9.235, 16.96], [3.505, 4.688, 22.672], [1.71, 1.476, 18.877], [0.006, 2.162, 22.864], [7.0, 4.02, 20.061], [1.616, 1.586, 16.887], [3.506, 7.408, 22.868], [8.754, 4.646, 24.626], [8.788, 6.044, 20.522], [7.01, 7.406, 22.859], [1.945, 3.803, 16.855], [0.44, 9.43, 17.666], [3.744, 8.408, 14.932], [1.76, 1.835, 24.674], [3.508, 0.689, 24.249], [5.787, 7.976, 14.521], [8.752, 7.091, 24.685], [1.003, 5.781, 20.175], [3.388, 2.991, 18.654], [8.721, 3.2, 20.921], [3.512, 9.933, 22.667], [7.006, 5.94, 24.254], [8.754, 3.276, 23.153], [1.858, 8.629, 16.444], [4.517, 0.625, 16.78], [2.389, 9.982, 18.471], [1.678, 3.119, 20.965], [7.005, 0.691, 24.253], [8.755, 8.526, 23.15], [5.675, 6.098, 14.141], [1.753, 4.643, 24.626], [8.76, 9.899, 24.618], [5.244, 3.535, 21.073], [4.952, 2.468, 17.483], [1.755, 8.524, 23.15], [0.305, 6.844, 14.993], [0.631, 3.391, 18.554], [6.08, 5.876, 19.686], [5.254, 1.84, 24.68], [5.255, 3.279, 23.152], [5.259, 8.524, 23.151], [1.75, 7.085, 24.68], [7.006, 9.936, 22.669], [0.001, 5.939, 24.256], [3.433, 9.349, 20.295], [10.469, 0.488, 18.984], [1.757, 3.277, 23.15], [3.503, 5.938, 24.257], [9.475, 9.5, 16.373], [8.754, 1.839, 24.68], [7.007, 4.684, 22.671], [10.377, 7.378, 20.507], [8.018, 4.253, 18.356], [9.504, 8.282, 14.684], [3.008, 1.26, 14.422], [2.903, 5.592, 13.776], [8.563, 4.321, 15.735], [4.857, 4.399, 14.777], [5.777, 7.136, 18.046], [0.813, 3.888, 15.342], [7.751, 8.357, 16.87], [8.118, 0.508, 20.228], [5.193, 6.257, 7.827], [2.615, 5.735, 16.832], [6.078, 3.951, 16.536], [6.485, 6.19, 11.683], [0.587, 0.43, 13.654], [3.65, 2.562, 20.724], [5.238, 8.421, 21.038], [4.089, 8.139, 18.685], [3.215, 0.801, 20.273], [7.195, 8.412, 18.866], [3.686, 3.247, 15.954], [3.53, 5.827, 20.357], [9.648, 1.935, 15.374], [9.852, 5.061, 14.47], [7.633, 8.411, 14.883]]}, "structure_after_r2SCAN": {"cell_angstrom": [10.5, 10.5, 30.0], "elements": "Si O O O O Si Si O O O Si O Si O O Si Si O Si Si O O O O O O O Si O O Si O O O O O O O Si O Si Si O O Si O Si O O O O Si O O O O Si O O O Si O O Si O O Si O O Si Si Si O Hf Hf O O O O O O O O Hf O Hf O O O O O Hf O Hf O Hf O O O O O Hf Hf O O Hf Hf O O O O O Hf Hf O O O O Hf Hf O O O O Hf Hf O O O O Hf Hf O O Hf Hf O Hf Hf O O O Hf O Mg Ba O O Mg Mg O Mg Ba Ba O O Ba O Mg O O O O O Ba Ba Mg O", "tags": "000001011011011100101010101100101100001101100101011011011110000110100100221222121111112221212121122121112212111222111122122112111222222112212211111111111111111111111111", "positions_angstrom": [[2.89, 8.423, 5.89], [7.888, 6.806, 6.238], [8.286, 2.009, 7.217], [9.665, 8.575, 5.742], [4.387, 8.602, 5.315], [7.313, 4.981, 16.452], [6.776, 9.222, 8.772], [4.267, 4.262, 8.918], [1.025, 6.485, 12.078], [8.072, 8.752, 7.908], [0.64, 9.86, 12.364], [6.205, 8.64, 12.536], [1.938, 3.24, 6.957], [6.78, 10.155, 10.109], [8.935, 6.281, 12.923], [9.464, 5.449, 9.935], [1.843, 8.073, 8.431], [3.144, 2.26, 6.478], [10.002, 7.069, 12.094], [1.388, 6.0, 6.432], [5.324, 2.577, 10.669], [4.971, 0.527, 5.725], [2.181, 9.268, 12.365], [1.742, 9.541, 5.533], [0.378, 4.752, 9.962], [8.966, 5.626, 8.427], [9.521, 6.95, 10.514], [8.712, 3.272, 11.866], [0.643, 9.047, 7.89], [0.4, 2.81, 6.653], [10.526, 1.445, 10.323], [2.182, 4.626, 6.194], [4.349, 9.514, 10.896], [6.717, 6.531, 16.398], [7.006, 9.18, 5.48], [5.868, 2.868, 6.169], [1.496, 6.551, 7.964], [10.315, 5.756, 6.134], [3.121, 8.553, 11.25], [6.296, 7.753, 9.373], [8.16, 8.385, 6.314], [5.741, 2.318, 12.222], [7.222, 2.958, 12.439], [10.125, 0.452, 6.262], [8.85, 5.644, 6.803], [1.298, 2.39, 10.715], [0.329, 9.528, 6.352], [2.176, 8.303, 9.941], [4.987, 1.571, 8.229], [9.154, 1.997, 10.937], [3.561, 7.039, 11.65], [9.874, 1.693, 7.234], [0.411, 10.506, 10.903], [5.798, 0.697, 12.36], [2.157, 7.042, 5.455], [8.44, 4.484, 10.737], [5.864, 9.814, 11.502], [2.638, 4.601, 11.187], [10.066, 8.647, 12.464], [5.635, 9.435, 7.645], [4.702, 1.822, 6.636], [6.578, 3.609, 8.531], [3.113, 8.473, 7.507], [2.511, 5.878, 12.22], [9.743, 3.578, 13.007], [1.97, 3.516, 8.542], [1.685, 3.843, 10.104], [10.328, 1.296, 8.719], [8.047, 4.34, 6.339], [5.176, 2.988, 9.148], [7.188, 3.207, 7.061], [5.518, 9.542, 6.032], [3.677, 2.414, 22.627], [0.177, 0.944, 24.02], [7.361, 7.579, 20.329], [7.173, 2.414, 22.631], [5.422, 4.901, 24.396], [5.428, 7.342, 24.447], [1.993, 8.66, 20.738], [5.429, 10.151, 24.393], [10.59, 8.322, 18.345], [5.919, 9.023, 16.478], [8.95, 8.823, 20.855], [2.233, 7.128, 15.267], [4.72, 2.975, 13.244], [0.108, 4.509, 20.2], [0.174, 4.942, 22.439], [0.171, 7.665, 22.634], [0.182, 10.193, 22.435], [6.349, 2.566, 18.664], [1.93, 10.148, 24.39], [3.944, 9.485, 16.754], [3.674, 4.942, 22.441], [1.744, 1.792, 18.904], [0.175, 2.416, 22.633], [7.075, 4.212, 19.722], [1.45, 1.729, 16.866], [3.675, 7.663, 22.637], [8.923, 4.901, 24.395], [9.061, 6.292, 20.232], [7.179, 7.661, 22.628], [1.85, 4.048, 16.789], [0.645, 9.942, 17.436], [4.021, 8.209, 15.053], [1.929, 2.09, 24.443], [3.678, 0.944, 24.018], [6.118, 7.845, 14.661], [8.921, 7.346, 24.454], [1.186, 6.116, 19.958], [3.405, 3.242, 18.462], [8.802, 3.491, 20.64], [3.681, 10.188, 22.436], [7.175, 6.195, 24.024], [8.923, 3.531, 22.922], [1.962, 9.053, 16.104], [4.471, 0.909, 16.422], [2.585, 10.293, 18.301], [1.799, 3.394, 20.752], [7.174, 0.946, 24.022], [8.925, 8.781, 22.919], [5.737, 6.064, 13.925], [1.923, 4.898, 24.395], [8.929, 10.154, 24.387], [5.405, 3.765, 20.821], [4.885, 2.662, 17.221], [1.924, 8.779, 22.919], [0.361, 7.18, 14.764], [0.618, 3.658, 18.466], [6.219, 6.127, 19.491], [5.423, 2.094, 24.449], [5.424, 3.533, 22.922], [5.428, 8.779, 22.92], [1.919, 7.34, 24.449], [7.176, 10.191, 22.438], [0.17, 6.194, 24.025], [3.608, 9.644, 20.097], [10.617, 0.682, 19.059], [1.926, 3.532, 22.919], [3.672, 6.193, 24.026], [9.516, 10.08, 16.324], [8.923, 2.094, 24.449], [7.176, 4.939, 22.44], [10.613, 7.762, 20.179], [7.857, 4.658, 17.953], [9.819, 8.912, 14.604], [2.7, 1.561, 14.358], [2.872, 5.661, 13.766], [8.439, 4.609, 15.402], [4.705, 4.516, 14.533], [5.899, 7.528, 17.899], [0.71, 4.052, 15.276], [7.942, 8.848, 16.737], [8.212, 0.733, 20.097], [5.179, 6.231, 7.856], [2.439, 5.966, 16.805], [5.997, 3.99, 16.155], [6.509, 6.179, 11.619], [0.386, 0.209, 13.668], [3.774, 2.864, 20.526], [5.438, 8.701, 20.79], [4.201, 8.385, 18.466], [3.333, 1.089, 20.148], [7.467, 8.528, 18.645], [3.526, 3.471, 15.806], [3.68, 6.12, 20.124], [9.437, 2.212, 15.325], [9.891, 5.281, 14.352], [7.965, 8.461, 14.802]]}, "run_times": ["melt and quench of 2 cells with the learned potential PET-MAD, 64 runs (168 atoms): 2,081 to 5,093 s each on 4 vCPUs (AMD EPYC, Intel Xeon).", "r²SCAN relaxation, 127 runs (168 atoms): 87 to 958 s each on 16 vCPUs (AMD EPYC, Intel Xeon).", "HSE06 single point, 4 runs (168 atoms): 447 to 773 s each on 16 vCPUs (AMD EPYC, Intel Xeon)."]}